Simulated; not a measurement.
{"formula": "SrHgAs2O7", "space_group": "P-1", "property": "electronic permittivity and Born charges", "method": {"name": "HSE06 perturbation theory, with the ions held, on the structure from r²SCAN", "program": "dft", "known_error": "In our tests of HSE06 on 19 crystals without moments, the electronic permittivity was typically 2% from the measured one, and at worst 35% too low."}, "notes": ["The indices and the reflectance, at normal incidence, hold well below the gap and above the vibrations, and the polarisability is by Clausius and Mossotti's relation. A single permittivity is a mean over directions, and the single index and the reflectance follow from the mean electronic permittivity. The principal indices are listed lowest first, and the birefringence is their spread.", "Tensors have x along a and y in the plane of a and b, and a Born tensor is that of the atom at its site's listed position, with a row for each direction of the field. An element's sites are numbered in the structure's order.", "The structure's stability wasn't tested in HSE06.", "The values leave out spin–orbit coupling.", "The remaining notes are on the crystal's structure and ground state.", "The gap in r²SCAN is typically 20 to 30% too narrow, by our tests."], "structure": {"cell": {"a": 5.822, "b": 7.292, "c": 7.545, "alpha": 101.49, "beta": 89.76, "gamma": 98.96}, "sites": [["Sr", "2i", 0.1826, 0.2719, 0.4383], ["Hg", "2i", 0.189, 0.1736, 0.9066], ["As", "2i", 0.2912, 0.6678, 0.8792], ["As", "2i", 0.3152, 0.7755, 0.3174], ["O", "2i", 0.0859, 0.8065, 0.8655], ["O", "2i", 0.1089, 0.9141, 0.3235], ["O", "2i", 0.2192, 0.4488, 0.7621], ["O", "2i", 0.2583, 0.6308, 0.4622], ["O", "2i", 0.2896, 0.6237, 0.1011], ["O", "2i", 0.4107, 0.1085, 0.6588], ["O", "2i", 0.4399, 0.2239, 0.153]], "relaxed_in": "r²SCAN", "starting_structure": "a calculated one from the Materials Project"}, "values": {"electronic_permittivity": 3.31, "refractive_index": 1.82, "principal_refractive_indices": [1.785, 1.817, 1.859], "birefringence": 0.074, "reflectance_below_the_gap": 0.085, "electronic_polarisability_Å3_per_formula_unit": 16.1, "electronic_permittivity_tensor": [[3.46, 0, -0.01], [0, 3.19, -0.01], [-0.01, -0.01, 3.3]], "born_charges_e": [{"site": "Sr", "mean": 2.7, "tensor": [[2.4, -0.1, -0.03], [0.02, 2.63, 0.17], [-0.06, -0.02, 3.07]]}, {"site": "Hg", "mean": 2.64, "tensor": [[3.05, 0.05, -0.01], [0.11, 2.5, -0.19], [-0.01, -0.05, 2.36]]}, {"site": "As1", "mean": 3.58, "tensor": [[3.88, -0.13, -0.05], [-0.28, 3.43, 0.31], [0.14, 0.06, 3.44]]}, {"site": "As2", "mean": 3.51, "tensor": [[3.93, 0, 0.05], [-0.08, 2.99, -0.09], [-0.12, -0.02, 3.62]]}, {"site": "O1", "mean": -1.91, "tensor": [[-2.36, 0.55, 0.21], [0.49, -1.93, -0.01], [0.07, 0.03, -1.43]]}, {"site": "O2", "mean": -1.82, "tensor": [[-2.24, 0.4, -0.23], [0.3, -1.75, -0.09], [-0.17, -0.06, -1.47]]}, {"site": "O3", "mean": -1.76, "tensor": [[-1.22, -0.01, -0.06], [-0.02, -2.35, -0.36], [-0.08, -0.5, -1.72]]}, {"site": "O4", "mean": -1.69, "tensor": [[-1.49, -0.05, 0.07], [-0.07, -1.86, 0.39], [0.13, 0.63, -1.73]]}, {"site": "O5", "mean": -1.78, "tensor": [[-1.21, 0.03, -0.01], [0.04, -1.14, -0.07], [-0.03, -0.12, -2.97]]}, {"site": "O6", "mean": -1.73, "tensor": [[-2.31, -0.29, 0.17], [-0.13, -1.27, -0.06], [0.2, 0.05, -1.61]]}, {"site": "O7", "mean": -1.74, "tensor": [[-2.42, -0.46, -0.11], [-0.35, -1.26, 0.01], [-0.06, -0.01, -1.55]]}]}, "ground_state": {"method": "r²SCAN", "program": "dft", "energy_above_hull_meV_per_atom": 0, "magnetic_order": "none"}, "run_times": {"this_property": ["HSE06 single point (22 atoms, 18 k-points): 32 s on 16 vCPUs (Intel Xeon).", "HSE06 DFPT permittivity and Born charges with their ground state (22 atoms, 18 k-points, further k-points of its own for the field's response): 3.9 min on 16 vCPUs (Intel Xeon).", "Together these used 71 vCPU-minutes."]}}